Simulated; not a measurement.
{"material": "amorphous SiSnO₄ on 4H-SiC", "family": "amorphous insulators on GaN and silicon carbide", "design": {"channel": "4H-SiC", "host": "Si", "guest": "Sn", "share": 0.5, "nitrogen": 0}, "what": "one periodic stack of amorphous SiSnO₄ and 4H-SiC(0001), with two interfaces", "formula": "Sn18C120H24O84Si138", "method": "Quenched from the melt with the learned potential PET-MAD, and partly relaxed in r²SCAN with the channel's inner planes held. The barriers use this stack's line-up, HSE06 edges for the channel, and dielectric-dependent PBE0 edges for the vibrating glass. The channel is two mirrored halves, whose backs are capped with hydrogen and face each other across a gap.", "check_against_measurements": {"summary": "Barriers for holes were compared with 18 photoemission values from three groups, mostly of simple oxides on GaN. A change of insulator within one group's values was 0.63 eV off, against 1.03 eV for predicting no change, but among the metal oxides alone it was hardly better than predicting no change. Barriers for electrons failed the same check (1.6 eV off, no better than no change), and oxynitrides, the interface's own dipole and the other properties are unchecked.", "properties": {"barrier for holes": {"bar": "missed, with an error in a change of 0.63 eV, where 0.5 was allowed and predicting no change gives 1.03", "least_change_taken_as_resolved": "0.65 eV"}}, "failed": {"barrier for electrons": "an error in a change of 1.63 eV, against a bar of 0.50 and 1.60 for predicting no change"}}, "known_limit": "Against 12 measured cases on GaN and SiC, ten of this method's conduction edges were within about 0.8 eV, as often high as low. MgO's was about 3 eV too low, and that of an oxide of Al and Ti 1.5 eV too high. So a change in the barrier for electrons between insulators was no better than predicting none.", "caveats": ["By our own rule, a cell is partly crystallised if its cations' strongest Bragg peak is over half a perfect crystal's. Glassy ones have 0.15 to 0.4 of it, and some lie between.", "The hybrid's gaps of these glasses can miss those of real films by about 2 eV either way. Silica's is 9.9 eV against a measured 8.9 (Afanas'ev and Stesmans, 2000), and MgO's barriers on GaN are 2.3 eV for holes and 0.1 for electrons, against a measured 1.2 and 2.8 (Supardan and colleagues, 2019)."], "against_photoemission": "This very pair wasn't compared. In the check's SiO₂ on 4H-SiC, the insulator's conduction edge over the channel's valence edge is 0.13 eV above one group's measured value, and the barrier for holes is 0.88 eV above one group's measured value. This design may miss by another amount.", "quench_ps": 14.1, "partly_crystallised": false, "strongest_bragg_peak_of_the_cations": 0.243, "barriers_ev": {"electrons": null, "holes": null}, "r2scan_gap_at_one_k_point_ev": 0.049, "largest_force_left_ev_angstrom": 0.616, "structure_from_learned_potential": {"lattice_angstrom": [[9.228, 5.328, 0.0], [-9.228, 5.328, 0.0], [0.0, 0.0, 47.483]], "sites_fractional": [["Si", 0.9923, 0.5031, 0.5809], ["Si", 0.1641, 0.8378, 0.5786], ["Si", 0.9982, 0.0006, 0.578], ["Si", 0.1661, 0.3381, 0.5801], ["Si", 0.3401, 0.6728, 0.5775], ["Si", 0.3388, 0.175, 0.5788], ["Si", 0.5015, 0.5095, 0.5774], ["Si", 0.6694, 0.8406, 0.5757], ["Si", 0.5013, 0.0033, 0.5774], ["Si", 0.668, 0.3354, 0.5758], ["Si", 0.8331, 0.6693, 0.5766], ["Si", 0.8355, 0.1691, 0.5776], ["C", 0.1673, 0.6694, 0.5661], ["C", 0.3336, 0.0045, 0.5645], ["C", 0.1673, 0.17, 0.5654], ["C", 0.3324, 0.5022, 0.5638], ["C", 0.5016, 0.8384, 0.5625], ["C", 0.5015, 0.3408, 0.5637], ["C", 0.6678, 0.6716, 0.563], ["C", 0.8364, 0.0043, 0.5627], ["C", 0.6678, 0.1678, 0.5631], ["C", 0.8327, 0.5036, 0.5628], ["C", 0.9992, 0.836, 0.5632], ["C", 0.0007, 0.3393, 0.5651], ["Si", 0.1663, 0.6665, 0.5257], ["Si", 0.3331, 0.0007, 0.525], ["Si", 0.1667, 0.1673, 0.5254], ["Si", 0.3326, 0.4998, 0.5247], ["Si", 0.5, 0.8342, 0.524], ["Si", 0.4999, 0.3348, 0.5245], ["Si", 0.6668, 0.6671, 0.5241], ["Si", 0.8342, 0.0008, 0.5241], ["Si", 0.667, 0.1664, 0.5243], ["Si", 0.8338, 0.5006, 0.5242], ["Si", 0.9999, 0.8338, 0.5244], ["Si", 0.0005, 0.3351, 0.5255], ["C", 0.1667, 0.5, 0.511], ["C", 0.3333, 0.8333, 0.511], ["C", 0.1667, 1.0, 0.511], ["C", 0.3333, 0.3333, 0.511], ["C", 0.5, 0.6667, 0.511], ["C", 0.5, 0.1667, 0.511], ["C", 0.6667, 0.5, 0.511], ["C", 0.8333, 0.8333, 0.511], ["C", 0.6667, 1.0, 0.511], ["C", 0.8333, 0.3333, 0.511], ["C", 0.0, 0.6667, 0.511], ["C", 0.0, 0.1667, 0.511], ["Si", 0.1667, 0.5, 0.4711], ["Si", 0.3333, 0.8333, 0.4711], ["Si", 0.1667, 1.0, 0.4711], ["Si", 0.3333, 0.3333, 0.4711], ["Si", 0.5, 0.6667, 0.4711], ["Si", 0.5, 0.1667, 0.4711], ["Si", 0.6667, 0.5, 0.4711], ["Si", 0.8333, 0.8333, 0.4711], ["Si", 0.6667, 1.0, 0.4711], ["Si", 0.8333, 0.3333, 0.4711], ["Si", 0.0, 0.6667, 0.4711], ["Si", 0.0, 0.1667, 0.4711], ["C", 0.1667, 0.6667, 0.4578], ["C", 0.3333, 0.0, 0.4578], ["C", 0.1667, 0.1667, 0.4578], ["C", 0.3333, 0.5, 0.4578], ["C", 0.5, 0.8333, 0.4578], ["C", 0.5, 0.3333, 0.4578], ["C", 0.6667, 0.6667, 0.4578], ["C", 0.8333, 0.0, 0.4578], ["C", 0.6667, 0.1667, 0.4578], ["C", 0.8333, 0.5, 0.4578], ["C", 0.0, 0.8333, 0.4578], ["C", 0.0, 0.3333, 0.4578], ["Si", 0.1667, 0.6667, 0.418], ["Si", 0.3333, 0.0, 0.418], ["Si", 0.1667, 0.1667, 0.418], ["Si", 0.3333, 0.5, 0.418], ["Si", 0.5, 0.8333, 0.418], ["Si", 0.5, 0.3333, 0.418], ["Si", 0.6667, 0.6667, 0.418], ["Si", 0.8333, 0.0, 0.418], ["Si", 0.6667, 0.1667, 0.418], ["Si", 0.8333, 0.5, 0.418], ["Si", 0.0, 0.8333, 0.418], ["Si", 0.0, 0.3333, 0.418], ["C", 1.0, 0.5, 0.4049], ["C", 0.1667, 0.8333, 0.4049], ["C", 0.0, 0.0, 0.4049], ["C", 0.1667, 0.3333, 0.4049], ["C", 0.3333, 0.6667, 0.4049], ["C", 0.3333, 0.1667, 0.4049], ["C", 0.5, 0.5, 0.4049], ["C", 0.6667, 0.8333, 0.4049], ["C", 0.5, 1.0, 0.4049], ["C", 0.6667, 0.3333, 0.4049], ["C", 0.8333, 0.6667, 0.4049], ["C", 0.8333, 0.1667, 0.4049], ["Si", 1.0, 0.5, 0.365], ["Si", 0.1667, 0.8333, 0.365], ["Si", 0.0, 0.0, 0.365], ["Si", 0.1667, 0.3333, 0.365], ["Si", 0.3333, 0.6667, 0.365], ["Si", 0.3333, 0.1667, 0.365], ["Si", 0.5, 0.5, 0.365], ["Si", 0.6667, 0.8333, 0.365], ["Si", 0.5, 1.0, 0.365], ["Si", 0.6667, 0.3333, 0.365], ["Si", 0.8333, 0.6667, 0.365], ["Si", 0.8333, 0.1667, 0.365], ["C", 0.1667, 0.6667, 0.3517], ["C", 0.3333, 0.0, 0.3517], ["C", 0.1667, 0.1667, 0.3517], ["C", 0.3333, 0.5, 0.3517], ["C", 0.5, 0.8333, 0.3517], ["C", 0.5, 0.3333, 0.3517], ["C", 0.6667, 0.6667, 0.3517], ["C", 0.8333, 0.0, 0.3517], ["C", 0.6667, 0.1667, 0.3517], ["C", 0.8333, 0.5, 0.3517], ["C", 0.0, 0.8333, 0.3517], ["C", 0.0, 0.3333, 0.3517], ["H", 0.1667, 0.6667, 0.3292], ["H", 0.3333, 0.0, 0.3292], ["H", 0.1667, 0.1667, 0.3292], ["H", 0.3333, 0.5, 0.3292], ["H", 0.5, 0.8333, 0.3292], ["H", 0.5, 0.3333, 0.3292], ["H", 0.6667, 0.6667, 0.3292], ["H", 0.8333, 0.0, 0.3292], ["H", 0.6667, 0.1667, 0.3292], ["H", 0.8333, 0.5, 0.3292], ["H", 0.0, 0.8333, 0.3292], ["H", 0.0, 0.3333, 0.3292], ["Si", 0.9936, 0.5069, 0.9977], ["Si", 0.1727, 0.8333, 0.0014], ["Si", 0.0001, 0.9982, 0.9988], ["Si", 0.1631, 0.3333, 0.9987], ["Si", 0.3359, 0.6707, 0.9971], ["Si", 0.3259, 0.1601, 0.9982], ["Si", 0.5058, 0.4949, 0.9967], ["Si", 0.6653, 0.8308, 0.9999], ["Si", 0.4997, 0.9984, 0.9999], ["Si", 0.6608, 0.327, 0.9998], ["Si", 0.8338, 0.6693, 0.0017], ["Si", 0.8316, 0.1636, 0.9984], ["C", 0.1663, 0.6632, 0.013], ["C", 0.3352, 0.0012, 0.0143], ["C", 0.1634, 0.1674, 0.013], ["C", 0.3366, 0.5004, 0.0102], ["C", 0.4994, 0.8319, 0.0136], ["C", 0.4948, 0.328, 0.0128], ["C", 0.664, 0.664, 0.0134], ["C", 0.8337, 0.9988, 0.0129], ["C", 0.6673, 0.1651, 0.0132], ["C", 0.8277, 0.4978, 0.0137], ["C", 0.0037, 0.8348, 0.0141], ["C", 0.9966, 0.3365, 0.0115], ["Si", 0.1666, 0.6655, 0.0524], ["Si", 0.334, 0.0008, 0.053], ["Si", 0.1661, 0.1669, 0.0523], ["Si", 0.3346, 0.5004, 0.0513], ["Si", 0.4994, 0.8328, 0.0526], ["Si", 0.4985, 0.3323, 0.0522], ["Si", 0.6653, 0.6656, 0.0527], ["Si", 0.8336, 0.0001, 0.0524], ["Si", 0.6669, 0.1663, 0.0526], ["Si", 0.8325, 0.4992, 0.0528], ["Si", 0.001, 0.8342, 0.0531], ["Si", 0.9992, 0.3343, 0.0518], ["C", 0.1667, 0.5, 0.0662], ["C", 0.3333, 0.8333, 0.0662], ["C", 0.1667, 1.0, 0.0662], ["C", 0.3333, 0.3333, 0.0662], ["C", 0.5, 0.6667, 0.0662], ["C", 0.5, 0.1667, 0.0662], ["C", 0.6667, 0.5, 0.0662], ["C", 0.8333, 0.8333, 0.0662], ["C", 0.6667, 1.0, 0.0662], ["C", 0.8333, 0.3333, 0.0662], ["C", 0.0, 0.6667, 0.0662], ["C", 0.0, 0.1667, 0.0662], ["Si", 0.1667, 0.5, 0.1061], ["Si", 0.3333, 0.8333, 0.1061], ["Si", 0.1667, 1.0, 0.1061], ["Si", 0.3333, 0.3333, 0.1061], ["Si", 0.5, 0.6667, 0.1061], ["Si", 0.5, 0.1667, 0.1061], ["Si", 0.6667, 0.5, 0.1061], ["Si", 0.8333, 0.8333, 0.1061], ["Si", 0.6667, 1.0, 0.1061], ["Si", 0.8333, 0.3333, 0.1061], ["Si", 0.0, 0.6667, 0.1061], ["Si", 0.0, 0.1667, 0.1061], ["C", 0.1667, 0.6667, 0.1193], ["C", 0.3333, 0.0, 0.1193], ["C", 0.1667, 0.1667, 0.1193], ["C", 0.3333, 0.5, 0.1193], ["C", 0.5, 0.8333, 0.1193], ["C", 0.5, 0.3333, 0.1193], ["C", 0.6667, 0.6667, 0.1193], ["C", 0.8333, 0.0, 0.1193], ["C", 0.6667, 0.1667, 0.1193], ["C", 0.8333, 0.5, 0.1193], ["C", 0.0, 0.8333, 0.1193], ["C", 0.0, 0.3333, 0.1193], ["Si", 0.1667, 0.6667, 0.1591], ["Si", 0.3333, 0.0, 0.1591], ["Si", 0.1667, 0.1667, 0.1591], ["Si", 0.3333, 0.5, 0.1591], ["Si", 0.5, 0.8333, 0.1591], ["Si", 0.5, 0.3333, 0.1591], ["Si", 0.6667, 0.6667, 0.1591], ["Si", 0.8333, 0.0, 0.1591], ["Si", 0.6667, 0.1667, 0.1591], ["Si", 0.8333, 0.5, 0.1591], ["Si", 0.0, 0.8333, 0.1591], ["Si", 0.0, 0.3333, 0.1591], ["C", 1.0, 0.5, 0.1722], ["C", 0.1667, 0.8333, 0.1722], ["C", 0.0, 0.0, 0.1722], ["C", 0.1667, 0.3333, 0.1722], ["C", 0.3333, 0.6667, 0.1722], ["C", 0.3333, 0.1667, 0.1722], ["C", 0.5, 0.5, 0.1722], ["C", 0.6667, 0.8333, 0.1722], ["C", 0.5, 1.0, 0.1722], ["C", 0.6667, 0.3333, 0.1722], ["C", 0.8333, 0.6667, 0.1722], ["C", 0.8333, 0.1667, 0.1722], ["Si", 1.0, 0.5, 0.2121], ["Si", 0.1667, 0.8333, 0.2121], ["Si", 0.0, 0.0, 0.2121], ["Si", 0.1667, 0.3333, 0.2121], ["Si", 0.3333, 0.6667, 0.2121], ["Si", 0.3333, 0.1667, 0.2121], ["Si", 0.5, 0.5, 0.2121], ["Si", 0.6667, 0.8333, 0.2121], ["Si", 0.5, 1.0, 0.2121], ["Si", 0.6667, 0.3333, 0.2121], ["Si", 0.8333, 0.6667, 0.2121], ["Si", 0.8333, 0.1667, 0.2121], ["C", 0.1667, 0.6667, 0.2254], ["C", 0.3333, 0.0, 0.2254], ["C", 0.1667, 0.1667, 0.2254], ["C", 0.3333, 0.5, 0.2254], ["C", 0.5, 0.8333, 0.2254], ["C", 0.5, 0.3333, 0.2254], ["C", 0.6667, 0.6667, 0.2254], ["C", 0.8333, 0.0, 0.2254], ["C", 0.6667, 0.1667, 0.2254], ["C", 0.8333, 0.5, 0.2254], ["C", 0.0, 0.8333, 0.2254], ["C", 0.0, 0.3333, 0.2254], ["H", 0.1667, 0.6667, 0.2479], ["H", 0.3333, 0.0, 0.2479], ["H", 0.1667, 0.1667, 0.2479], ["H", 0.3333, 0.5, 0.2479], ["H", 0.5, 0.8333, 0.2479], ["H", 0.5, 0.3333, 0.2479], ["H", 0.6667, 0.6667, 0.2479], ["H", 0.8333, 0.0, 0.2479], ["H", 0.6667, 0.1667, 0.2479], ["H", 0.8333, 0.5, 0.2479], ["H", 0.0, 0.8333, 0.2479], ["H", 0.0, 0.3333, 0.2479], ["Si", 0.5241, 0.647, 0.7761], ["Sn", 0.0931, 0.0743, 0.7789], ["O", 0.209, 0.4837, 0.8694], ["O", 0.842, 0.6468, 0.6636], ["O", 0.5092, 0.5407, 0.6112], ["O", 0.0005, 0.9903, 0.9646], ["O", 0.3012, 0.1405, 0.9648], ["O", 0.3911, 0.8423, 0.6555], ["O", 0.1472, 0.3302, 0.9648], ["O", 0.7606, 0.9045, 0.7094], ["O", 0.6459, 0.3154, 0.9659], ["Sn", 0.1454, 0.9555, 0.942], ["O", 0.0168, 0.7532, 0.9253], ["Sn", 0.7281, 0.7275, 0.687], ["O", 0.885, 0.9039, 0.662], ["O", 0.6657, 0.8243, 0.9662], ["Sn", 0.0583, 0.6521, 0.7914], ["O", 0.8454, 0.161, 0.6109], ["O", 0.6036, 0.7486, 0.6556], ["O", 0.4586, 0.8319, 0.8483], ["O", 0.7318, 0.0663, 0.7464], ["O", 0.9913, 0.0869, 0.8651], ["Si", 0.92, 0.7302, 0.7406], ["O", 0.8994, 0.2907, 0.7114], ["O", 0.7605, 0.5081, 0.928], ["Sn", 0.7527, 0.2644, 0.7463], ["O", 0.2889, 0.4505, 0.918], ["Si", 0.2296, 0.5496, 0.9013], ["O", 0.4568, 0.6915, 0.8025], ["O", 0.4302, 0.0697, 0.8641], ["O", 0.4026, 0.504, 0.7601], ["Sn", 0.3879, 0.4264, 0.7221], ["Sn", 0.3927, 0.7242, 0.687], ["O", 0.9628, 0.5058, 0.6137], ["O", 0.6514, 0.6174, 0.7881], ["Sn", 0.8241, 0.7745, 0.8054], ["O", 0.4612, 0.1153, 0.7574], ["O", 0.499, 0.3113, 0.9177], ["Si", 0.6455, 0.9076, 0.7318], ["O", 0.1447, 0.8786, 0.6678], ["O", 0.076, 0.4558, 0.6663], ["O", 0.5076, 0.9991, 0.9663], ["O", 0.2142, 0.7158, 0.7017], ["O", 0.8427, 0.6823, 0.9682], ["O", 0.3775, 0.6864, 0.6106], ["O", 0.5335, 0.0523, 0.8152], ["Si", 0.1847, 0.8505, 0.6987], ["O", 0.9399, 0.8532, 0.7657], ["O", 0.2279, 0.061, 0.8049], ["O", 0.6666, 0.3231, 0.6089], ["O", 0.1469, 0.0652, 0.9052], ["Sn", 0.3676, 0.0064, 0.7923], ["O", 0.1727, 0.3459, 0.6135], ["Si", 0.9998, 0.0739, 0.8986], ["O", 0.1926, 0.8357, 0.9678], ["Sn", 0.1849, 0.3542, 0.6565], ["Sn", 0.3646, 0.1613, 0.8926], ["O", 0.0934, 0.4927, 0.7944], ["O", 0.3195, 0.0055, 0.7096], ["O", 0.2001, 0.3502, 0.7031], ["Sn", 0.9962, 0.8274, 0.6393], ["O", 0.2222, 0.3677, 0.8235], ["O", 0.0848, 0.2552, 0.7761], ["O", 0.7899, 0.3421, 0.6664], ["Sn", 0.7471, 0.9842, 0.9391], ["O", 0.4641, 0.2934, 0.719], ["O", 0.9542, 0.1883, 0.6673], ["O", 0.5616, 0.402, 0.6509], ["O", 0.8332, 0.6677, 0.6107], ["O", 0.8554, 0.9381, 0.911], ["O", 0.9804, 0.9849, 0.6121], ["O", 0.5014, 0.002, 0.6107], ["O", 0.9747, 0.5333, 0.9644], ["O", 0.3223, 0.9874, 0.9191], ["O", 0.8317, 0.1556, 0.9643], ["O", 0.6683, 0.8451, 0.6094], ["Si", 0.3639, 0.1314, 0.7323], ["O", 0.6047, 0.7889, 0.7566], ["Si", 0.9222, 0.3279, 0.6772], ["O", 0.0765, 0.4699, 0.9196], ["O", 0.0158, 0.2084, 0.9169], ["Si", 0.513, 0.7274, 0.835], ["Si", 0.6033, 0.4034, 0.9428], ["O", 0.5049, 0.8802, 0.7147], ["Sn", 0.841, 0.0615, 0.839], ["O", 0.6925, 0.0826, 0.8586], ["Si", 0.4212, 0.2447, 0.6449], ["Si", 0.4815, 0.6512, 0.6314], ["Sn", 0.3934, 0.8554, 0.9356], ["Si", 0.5249, 0.0097, 0.8492], ["O", 0.3291, 0.2954, 0.8673], ["O", 0.5328, 0.4824, 0.9629], ["O", 0.0516, 0.8227, 0.7195], ["Sn", 0.9912, 0.1492, 0.7158], ["O", 0.771, 0.6545, 0.7229], ["O", 0.9491, 0.6996, 0.8187], ["O", 0.9281, 0.2503, 0.82], ["O", 0.4627, 0.5732, 0.8498], ["O", 0.9355, 0.6065, 0.7577], ["O", 0.6614, 0.0441, 0.6566], ["Si", 0.3051, 0.421, 0.8541], ["Sn", 0.7701, 0.4687, 0.6388], ["O", 0.3611, 0.1986, 0.6119], ["O", 0.2483, 0.8067, 0.7804], ["Si", 0.1273, 0.3582, 0.9326], ["O", 0.3411, 0.6866, 0.9634], ["O", 0.5828, 0.9397, 0.9154], ["Sn", 0.8046, 0.0053, 0.639], ["O", 0.1504, 0.8466, 0.6118], ["O", 0.9248, 0.991, 0.8075], ["O", 0.2806, 0.237, 0.66], ["O", 0.3555, 0.5589, 0.6558], ["O", 0.6964, 0.8243, 0.8336], ["Si", 0.909, 0.6191, 0.9446], ["O", 0.3081, 0.7202, 0.9029], ["Si", 0.5027, 0.0041, 0.6455], ["O", 0.4561, 0.1202, 0.6548], ["O", 0.2222, 0.1327, 0.7451], ["O", 0.5035, 0.6171, 0.7032], ["Si", 0.0838, 0.3436, 0.8048]]}, "structure_after_r2scan": {"lattice_angstrom": [[9.228, 5.328, 0.0], [-9.228, 5.328, 0.0], [0.0, 0.0, 47.483]], "sites_fractional": [["Si", 0.9952, 0.5006, 0.5799], ["Si", 0.1674, 0.8369, 0.5782], ["Si", 0.9983, 0.9972, 0.578], ["Si", 0.1675, 0.3355, 0.5783], ["Si", 0.3391, 0.6704, 0.5768], ["Si", 0.3414, 0.174, 0.579], ["Si", 0.5026, 0.5054, 0.5766], ["Si", 0.666, 0.8339, 0.5749], ["Si", 0.5038, 0.0022, 0.577], ["Si", 0.6684, 0.3318, 0.5755], ["Si", 0.8343, 0.6667, 0.5765], ["Si", 0.8365, 0.1663, 0.5775], ["C", 0.1672, 0.6672, 0.566], ["C", 0.3357, 0.0036, 0.565], ["C", 0.1676, 0.166, 0.5659], ["C", 0.3331, 0.4999, 0.5636], ["C", 0.5011, 0.8359, 0.5625], ["C", 0.5022, 0.3375, 0.5639], ["C", 0.6687, 0.6682, 0.563], ["C", 0.8349, 0.9994, 0.5636], ["C", 0.6696, 0.1657, 0.5632], ["C", 0.8333, 0.5008, 0.5633], ["C", 0.0003, 0.8338, 0.5638], ["C", 0.0009, 0.3361, 0.5649], ["Si", 0.1666, 0.6665, 0.5252], ["Si", 0.3339, 0.001, 0.5249], ["Si", 0.1671, 0.1663, 0.5251], ["Si", 0.3332, 0.4999, 0.5243], ["Si", 0.5003, 0.8342, 0.5236], ["Si", 0.5002, 0.3343, 0.5243], ["Si", 0.6673, 0.6667, 0.5237], ["Si", 0.8339, 0.0, 0.5241], ["Si", 0.6675, 0.1663, 0.524], ["Si", 0.8339, 0.5004, 0.5241], ["Si", 0.0002, 0.8337, 0.5243], ["Si", 0.0003, 0.3347, 0.5249], ["C", 0.1667, 0.5, 0.511], ["C", 0.3333, 0.8333, 0.511], ["C", 0.1667, 1.0, 0.511], ["C", 0.3333, 0.3333, 0.511], ["C", 0.5, 0.6667, 0.511], ["C", 0.5, 0.1667, 0.511], ["C", 0.6667, 0.5, 0.511], ["C", 0.8333, 0.8333, 0.511], ["C", 0.6667, 1.0, 0.511], ["C", 0.8333, 0.3333, 0.511], ["C", 0.0, 0.6667, 0.511], ["C", 0.0, 0.1667, 0.511], ["Si", 0.1667, 0.5, 0.4711], ["Si", 0.3333, 0.8333, 0.4711], ["Si", 0.1667, 1.0, 0.4711], ["Si", 0.3333, 0.3333, 0.4711], ["Si", 0.5, 0.6667, 0.4711], ["Si", 0.5, 0.1667, 0.4711], ["Si", 0.6667, 0.5, 0.4711], ["Si", 0.8333, 0.8333, 0.4711], ["Si", 0.6667, 1.0, 0.4711], ["Si", 0.8333, 0.3333, 0.4711], ["Si", 0.0, 0.6667, 0.4711], ["Si", 0.0, 0.1667, 0.4711], ["C", 0.1667, 0.6667, 0.4578], ["C", 0.3333, 0.0, 0.4578], ["C", 0.1667, 0.1667, 0.4578], ["C", 0.3333, 0.5, 0.4578], ["C", 0.5, 0.8333, 0.4578], ["C", 0.5, 0.3333, 0.4578], ["C", 0.6667, 0.6667, 0.4578], ["C", 0.8333, 0.0, 0.4578], ["C", 0.6667, 0.1667, 0.4578], ["C", 0.8333, 0.5, 0.4578], ["C", 0.0, 0.8333, 0.4578], ["C", 0.0, 0.3333, 0.4578], ["Si", 0.1667, 0.6667, 0.418], ["Si", 0.3333, 0.0, 0.418], ["Si", 0.1667, 0.1667, 0.418], ["Si", 0.3333, 0.5, 0.418], ["Si", 0.5, 0.8333, 0.418], ["Si", 0.5, 0.3333, 0.418], ["Si", 0.6667, 0.6667, 0.418], ["Si", 0.8333, 0.0, 0.418], ["Si", 0.6667, 0.1667, 0.418], ["Si", 0.8333, 0.5, 0.418], ["Si", 0.0, 0.8333, 0.418], ["Si", 0.0, 0.3333, 0.418], ["C", 1.0, 0.5, 0.4049], ["C", 0.1667, 0.8333, 0.4049], ["C", 0.0, 0.0, 0.4049], ["C", 0.1667, 0.3333, 0.4049], ["C", 0.3333, 0.6667, 0.4049], ["C", 0.3333, 0.1667, 0.4049], ["C", 0.5, 0.5, 0.4049], ["C", 0.6667, 0.8333, 0.4049], ["C", 0.5, 1.0, 0.4049], ["C", 0.6667, 0.3333, 0.4049], ["C", 0.8333, 0.6667, 0.4049], ["C", 0.8333, 0.1667, 0.4049], ["Si", 1.0, 0.5, 0.365], ["Si", 0.1667, 0.8333, 0.365], ["Si", 0.0, 0.0, 0.365], ["Si", 0.1667, 0.3333, 0.365], ["Si", 0.3333, 0.6667, 0.365], ["Si", 0.3333, 0.1667, 0.365], ["Si", 0.5, 0.5, 0.365], ["Si", 0.6667, 0.8333, 0.365], ["Si", 0.5, 1.0, 0.365], ["Si", 0.6667, 0.3333, 0.365], ["Si", 0.8333, 0.6667, 0.365], ["Si", 0.8333, 0.1667, 0.365], ["C", 0.1667, 0.6667, 0.3517], ["C", 0.3333, 0.0, 0.3517], ["C", 0.1667, 0.1667, 0.3517], ["C", 0.3333, 0.5, 0.3517], ["C", 0.5, 0.8333, 0.3517], ["C", 0.5, 0.3333, 0.3517], ["C", 0.6667, 0.6667, 0.3517], ["C", 0.8333, 0.0, 0.3517], ["C", 0.6667, 0.1667, 0.3517], ["C", 0.8333, 0.5, 0.3517], ["C", 0.0, 0.8333, 0.3517], ["C", 0.0, 0.3333, 0.3517], ["H", 0.1667, 0.6667, 0.3292], ["H", 0.3333, 0.0, 0.3292], ["H", 0.1667, 0.1667, 0.3292], ["H", 0.3333, 0.5, 0.3292], ["H", 0.5, 0.8333, 0.3292], ["H", 0.5, 0.3333, 0.3292], ["H", 0.6667, 0.6667, 0.3292], ["H", 0.8333, 0.0, 0.3292], ["H", 0.6667, 0.1667, 0.3292], ["H", 0.8333, 0.5, 0.3292], ["H", 0.0, 0.8333, 0.3292], ["H", 0.0, 0.3333, 0.3292], ["Si", 0.994, 0.5054, 0.9977], ["Si", 0.171, 0.8321, 0.0019], ["Si", 0.9998, 0.9971, 0.9988], ["Si", 0.1628, 0.3327, 0.9985], ["Si", 0.3361, 0.6706, 0.9971], ["Si", 0.3263, 0.1589, 0.9983], ["Si", 0.5062, 0.4943, 0.9965], ["Si", 0.6659, 0.8307, 0.0], ["Si", 0.4996, 0.9983, 0.9997], ["Si", 0.6618, 0.327, 0.0], ["Si", 0.8345, 0.6688, 0.0016], ["Si", 0.8319, 0.1629, 0.9986], ["C", 0.1648, 0.6607, 0.0131], ["C", 0.3337, 0.9988, 0.0145], ["C", 0.162, 0.1658, 0.0128], ["C", 0.3354, 0.4982, 0.01], ["C", 0.4985, 0.83, 0.0136], ["C", 0.4931, 0.3258, 0.0129], ["C", 0.6631, 0.6619, 0.0132], ["C", 0.8327, 0.9971, 0.0131], ["C", 0.6662, 0.1635, 0.0132], ["C", 0.8269, 0.496, 0.0138], ["C", 0.0018, 0.8333, 0.0143], ["C", 0.9957, 0.3348, 0.0116], ["Si", 0.1669, 0.6655, 0.0526], ["Si", 0.3344, 0.001, 0.0532], ["Si", 0.1665, 0.1669, 0.0524], ["Si", 0.3349, 0.5006, 0.0514], ["Si", 0.4998, 0.8332, 0.0527], ["Si", 0.4988, 0.3324, 0.0524], ["Si", 0.6656, 0.6657, 0.0527], ["Si", 0.834, 0.0002, 0.0526], ["Si", 0.6672, 0.1665, 0.0527], ["Si", 0.8329, 0.4994, 0.0529], ["Si", 0.001, 0.8344, 0.0533], ["Si", 0.9994, 0.3344, 0.052], ["C", 0.1667, 0.5, 0.0662], ["C", 0.3333, 0.8333, 0.0662], ["C", 0.1667, 1.0, 0.0662], ["C", 0.3333, 0.3333, 0.0662], ["C", 0.5, 0.6667, 0.0662], ["C", 0.5, 0.1667, 0.0662], ["C", 0.6667, 0.5, 0.0662], ["C", 0.8333, 0.8333, 0.0662], ["C", 0.6667, 1.0, 0.0662], ["C", 0.8333, 0.3333, 0.0662], ["C", 0.0, 0.6667, 0.0662], ["C", 0.0, 0.1667, 0.0662], ["Si", 0.1667, 0.5, 0.1061], ["Si", 0.3333, 0.8333, 0.1061], ["Si", 0.1667, 1.0, 0.1061], ["Si", 0.3333, 0.3333, 0.1061], ["Si", 0.5, 0.6667, 0.1061], ["Si", 0.5, 0.1667, 0.1061], ["Si", 0.6667, 0.5, 0.1061], ["Si", 0.8333, 0.8333, 0.1061], ["Si", 0.6667, 1.0, 0.1061], ["Si", 0.8333, 0.3333, 0.1061], ["Si", 0.0, 0.6667, 0.1061], ["Si", 0.0, 0.1667, 0.1061], ["C", 0.1667, 0.6667, 0.1193], ["C", 0.3333, 0.0, 0.1193], ["C", 0.1667, 0.1667, 0.1193], ["C", 0.3333, 0.5, 0.1193], ["C", 0.5, 0.8333, 0.1193], ["C", 0.5, 0.3333, 0.1193], ["C", 0.6667, 0.6667, 0.1193], ["C", 0.8333, 0.0, 0.1193], ["C", 0.6667, 0.1667, 0.1193], ["C", 0.8333, 0.5, 0.1193], ["C", 0.0, 0.8333, 0.1193], ["C", 0.0, 0.3333, 0.1193], ["Si", 0.1667, 0.6667, 0.1591], ["Si", 0.3333, 0.0, 0.1591], ["Si", 0.1667, 0.1667, 0.1591], ["Si", 0.3333, 0.5, 0.1591], ["Si", 0.5, 0.8333, 0.1591], ["Si", 0.5, 0.3333, 0.1591], ["Si", 0.6667, 0.6667, 0.1591], ["Si", 0.8333, 0.0, 0.1591], ["Si", 0.6667, 0.1667, 0.1591], ["Si", 0.8333, 0.5, 0.1591], ["Si", 0.0, 0.8333, 0.1591], ["Si", 0.0, 0.3333, 0.1591], ["C", 1.0, 0.5, 0.1722], ["C", 0.1667, 0.8333, 0.1722], ["C", 0.0, 0.0, 0.1722], ["C", 0.1667, 0.3333, 0.1722], ["C", 0.3333, 0.6667, 0.1722], ["C", 0.3333, 0.1667, 0.1722], ["C", 0.5, 0.5, 0.1722], ["C", 0.6667, 0.8333, 0.1722], ["C", 0.5, 1.0, 0.1722], ["C", 0.6667, 0.3333, 0.1722], ["C", 0.8333, 0.6667, 0.1722], ["C", 0.8333, 0.1667, 0.1722], ["Si", 1.0, 0.5, 0.2121], ["Si", 0.1667, 0.8333, 0.2121], ["Si", 0.0, 0.0, 0.2121], ["Si", 0.1667, 0.3333, 0.2121], ["Si", 0.3333, 0.6667, 0.2121], ["Si", 0.3333, 0.1667, 0.2121], ["Si", 0.5, 0.5, 0.2121], ["Si", 0.6667, 0.8333, 0.2121], ["Si", 0.5, 1.0, 0.2121], ["Si", 0.6667, 0.3333, 0.2121], ["Si", 0.8333, 0.6667, 0.2121], ["Si", 0.8333, 0.1667, 0.2121], ["C", 0.1667, 0.6667, 0.2254], ["C", 0.3333, 0.0, 0.2254], ["C", 0.1667, 0.1667, 0.2254], ["C", 0.3333, 0.5, 0.2254], ["C", 0.5, 0.8333, 0.2254], ["C", 0.5, 0.3333, 0.2254], ["C", 0.6667, 0.6667, 0.2254], ["C", 0.8333, 0.0, 0.2254], ["C", 0.6667, 0.1667, 0.2254], ["C", 0.8333, 0.5, 0.2254], ["C", 0.0, 0.8333, 0.2254], ["C", 0.0, 0.3333, 0.2254], ["H", 0.1667, 0.6667, 0.2479], ["H", 0.3333, 0.0, 0.2479], ["H", 0.1667, 0.1667, 0.2479], ["H", 0.3333, 0.5, 0.2479], ["H", 0.5, 0.8333, 0.2479], ["H", 0.5, 0.3333, 0.2479], ["H", 0.6667, 0.6667, 0.2479], ["H", 0.8333, 0.0, 0.2479], ["H", 0.6667, 0.1667, 0.2479], ["H", 0.8333, 0.5, 0.2479], ["H", 0.0, 0.8333, 0.2479], ["H", 0.0, 0.3333, 0.2479], ["Si", 0.5328, 0.6422, 0.7744], ["Sn", 0.0716, 0.0337, 0.7752], ["O", 0.2207, 0.4678, 0.8689], ["O", 0.8628, 0.631, 0.6632], ["O", 0.5104, 0.5335, 0.6109], ["O", 0.9973, 0.9862, 0.9644], ["O", 0.2976, 0.134, 0.9651], ["O", 0.4081, 0.8521, 0.6564], ["O", 0.1419, 0.3258, 0.9648], ["O", 0.8462, 0.952, 0.7206], ["O", 0.645, 0.3129, 0.9662], ["Sn", 0.1463, 0.9488, 0.9419], ["O", 0.0163, 0.7482, 0.925], ["Sn", 0.7297, 0.6888, 0.6827], ["O", 0.89, 0.8898, 0.6652], ["O", 0.6657, 0.8231, 0.9662], ["Sn", 0.0404, 0.6083, 0.7898], ["O", 0.8472, 0.1528, 0.6112], ["O", 0.6162, 0.7493, 0.6561], ["O", 0.4637, 0.812, 0.8486], ["O", 0.7179, 0.0667, 0.7514], ["O", 0.9925, 0.0733, 0.8645], ["Si", 0.9239, 0.6975, 0.739], ["O", 0.9103, 0.2579, 0.7095], ["O", 0.7593, 0.5037, 0.9279], ["Sn", 0.7345, 0.2459, 0.7342], ["O", 0.2901, 0.4296, 0.9183], ["Si", 0.2422, 0.5358, 0.9006], ["O", 0.4718, 0.6932, 0.8007], ["O", 0.4359, 0.0503, 0.8653], ["O", 0.4032, 0.508, 0.7578], ["Sn", 0.3919, 0.4191, 0.7213], ["Sn", 0.4323, 0.7322, 0.6845], ["O", 0.9696, 0.4984, 0.6137], ["O", 0.6445, 0.5926, 0.7869], ["Sn", 0.8182, 0.7407, 0.8055], ["O", 0.4047, 0.0866, 0.7586], ["O", 0.4993, 0.2995, 0.9178], ["Si", 0.6874, 0.9221, 0.7347], ["O", 0.1442, 0.8541, 0.6685], ["O", 0.0885, 0.4415, 0.6662], ["O", 0.5004, 0.9949, 0.9664], ["O", 0.2526, 0.7065, 0.7021], ["O", 0.8435, 0.6776, 0.9682], ["O", 0.3757, 0.6816, 0.6102], ["O", 0.5124, 0.024, 0.8145], ["Si", 0.198, 0.8233, 0.6977], ["O", 0.942, 0.812, 0.7653], ["O", 0.1996, 0.0276, 0.8035], ["O", 0.6644, 0.3157, 0.6091], ["O", 0.1539, 0.0623, 0.9054], ["Sn", 0.3411, 0.9723, 0.7932], ["O", 0.1679, 0.3354, 0.6122], ["Si", 0.0035, 0.0627, 0.8978], ["O", 0.1843, 0.8291, 0.9685], ["Sn", 0.2092, 0.3631, 0.6518], ["Sn", 0.3699, 0.1481, 0.8922], ["O", 0.0932, 0.4616, 0.7914], ["O", 0.3253, 0.9846, 0.7081], ["O", 0.1943, 0.3246, 0.7055], ["Sn", 0.0037, 0.8161, 0.6386], ["O", 0.2228, 0.3446, 0.8219], ["O", 0.0882, 0.2255, 0.7735], ["O", 0.8057, 0.3334, 0.6668], ["Sn", 0.7681, 0.9823, 0.9393], ["O", 0.4404, 0.267, 0.7202], ["O", 0.9749, 0.1717, 0.666], ["O", 0.5858, 0.4097, 0.6523], ["O", 0.8366, 0.6634, 0.6115], ["O", 0.8637, 0.9237, 0.9108], ["O", 0.9752, 0.9739, 0.6135], ["O", 0.5125, 0.0024, 0.6107], ["O", 0.973, 0.5273, 0.9641], ["O", 0.3239, 0.9754, 0.9193], ["O", 0.8318, 0.1521, 0.9646], ["O", 0.6551, 0.8231, 0.61], ["Si", 0.3317, 0.1005, 0.73], ["O", 0.6328, 0.7851, 0.7556], ["Si", 0.9345, 0.3091, 0.6755], ["O", 0.0858, 0.4626, 0.9182], ["O", 0.0109, 0.1928, 0.9173], ["Si", 0.5181, 0.7105, 0.834], ["Si", 0.6023, 0.3977, 0.9426], ["O", 0.5769, 0.8851, 0.7093], ["Sn", 0.8411, 0.0362, 0.8374], ["O", 0.6943, 0.0661, 0.8551], ["Si", 0.4429, 0.2536, 0.6444], ["Si", 0.4994, 0.6628, 0.6278], ["Sn", 0.4087, 0.852, 0.9345], ["Si", 0.5233, 0.9887, 0.8481], ["O", 0.3354, 0.2781, 0.866], ["O", 0.532, 0.4772, 0.9628], ["O", 0.0676, 0.7761, 0.7207], ["Sn", 0.0159, 0.1323, 0.7084], ["O", 0.7789, 0.6463, 0.7205], ["O", 0.9337, 0.6552, 0.818], ["O", 0.9321, 0.2221, 0.8178], ["O", 0.4653, 0.5513, 0.8464], ["O", 0.914, 0.5588, 0.7561], ["O", 0.6785, 0.0422, 0.6563], ["Si", 0.3089, 0.4011, 0.852], ["Sn", 0.7883, 0.4583, 0.6371], ["O", 0.3653, 0.2014, 0.6129], ["O", 0.2299, 0.7711, 0.7822], ["Si", 0.1269, 0.3463, 0.932], ["O", 0.3416, 0.6846, 0.9633], ["O", 0.6024, 0.9468, 0.9166], ["Sn", 0.8125, 0.9918, 0.6375], ["O", 0.1588, 0.8473, 0.612], ["O", 0.9084, 0.9564, 0.8045], ["O", 0.3079, 0.2547, 0.6619], ["O", 0.3749, 0.5657, 0.6543], ["O", 0.7009, 0.7976, 0.8352], ["Si", 0.9085, 0.6143, 0.9443], ["O", 0.3308, 0.7064, 0.9032], ["Si", 0.5206, 0.0106, 0.6449], ["O", 0.4762, 0.1283, 0.6551], ["O", 0.1619, 0.0776, 0.7348], ["O", 0.5184, 0.6001, 0.7015], ["Si", 0.0856, 0.314, 0.8021]]}, "definitions": "The barrier for holes is the channel's valence edge less the insulator's, and that for electrons is the insulator's conduction edge less the channel's. By our own rule, the glass's valence edge passes over one filled level for every 20 anions, which in oxides usually puts it 0.2 to 0.7 eV under the highest, and with nitrogen can put it further. Its conduction edge passes over up to as many empty levels that are spread over fewer than ten atoms.", "notes_on_the_results": {"why_null": "Most of this design's stacks have no gap, so charge can cross their interfaces and pin the line-up. The mean barriers are left null, as are those of each stack with no gap."}, "run_times": ["r²SCAN and HSE06 on the channel's crystal (8 atoms): 8 s on 16 vCPUs (Intel Xeon).", "melt, quench and vibrations of the glass with PET-MAD, 6 runs (114 atoms): 2,376 to 2,597 s each on 4 vCPUs (AMD EPYC).", "r²SCAN relaxation of the glass in the DFT code, 6 runs (114 atoms): 171 to 1,532 s each on 16 vCPUs (AMD EPYC, Intel Xeon).", "levels of the glass in the DFT code, once with HSE06 and twice with dielectric-dependent PBE0, 6 runs (114 atoms): 334 to 746 s each on 16 vCPUs (AMD EPYC, Intel Xeon).", "melt and quench of the insulator on the channel with PET-MAD, 10 runs (288 atoms): 1,012 to 2,187 s each on 16 vCPUs (AMD EPYC, Intel Xeon).", "r²SCAN relaxation of the stack in the DFT code, 10 runs (384 atoms): 265 to 891 s each on 16 vCPUs (AMD EPYC, Intel Xeon)."]}